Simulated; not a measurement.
{"formula": "AgBiP2Se6", "space_group": "R-3", "property": "Bader charges", "method": {"name": "r²SCAN+rVV10, with Bader's analysis of the density", "program": "our DFT code", "known_error": "In our tests on over 100 crystals, our DFT code's and VASP's mean charges of an element differed by 0.01 e in the median, and by about 0.3 e at most, in perchlorates, where our DFT code's match a calculation with all the electrons."}, "notes": ["A Bader charge is not an oxidation state: in a salt it's usually smaller, and in an alloy it also counts how the atoms share the space.", "Our own script averages the atoms' charges, and gives any maximum of the density on a bond between two like atoms of a non-metal or metalloid to those atoms.", "The values leave out spin–orbit coupling.", "The remaining notes are on the crystal's structure and ground state.", "r²SCAN+rVV10 puts Cu's and Ag's filled d levels too high, so such a compound's gap is typically 0.6 to 1.1 eV too narrow, and can close.", "With spin–orbit coupling a gap in r²SCAN+rVV10 is usually too narrow, so it needn't be nearer the real one than the gap without."], "caution": "The crystal's structure or ground state is in some doubt; see the notes after the results.", "structure": {"cell": {"a": 6.665, "c": 40.044}, "sites": [["Ag", "6c", 0, 0, 0.0932], ["Bi", "6c", 0, 0, 0.4125], ["P", "6c", 0, 0, 0.2223], ["P", "6c", 0, 0, 0.2789], ["Se", "18f", 0.0009, 0.3746, 0.6274], ["Se", "18f", 0.0113, 0.6475, 0.8716]], "relaxed_in": "r²SCAN+rVV10", "starting_structure": "a measured one from the Crystallography Open Database"}, "values": {"mean_charges_e": {"Ag": 0.36, "Bi": 1.15, "P": 0.42, "Se": -0.39}, "mean_basin_volumes_Å3": {"Ag": 20.3, "Bi": 24.1, "P": 15.1, "Se": 30.4}}, "ground_state": {"method": "r²SCAN+rVV10", "program": "our DFT code", "energy_above_hull_meV_per_atom": 0, "magnetic_order": "none"}, "notes_on_the_results": {"notes": ["The remaining notes are on the crystal's structure and ground state.", "The ground state's band edges weren't searched for again with spin–orbit coupling, so its gap with that may be too wide."]}, "run_times": {"this_property": ["Our DFT code, r²SCAN+rVV10 single point with Bader charges (20 atoms, 98 k-points): 21 s on 16 vCPUs (AMD EPYC)."]}}